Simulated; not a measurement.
{"formula": "Cs2MnSiO4", "space_group": "Cmc2_1", "property": "Bader charges", "method": {"name": "r²SCAN+U (U = 1.7 eV on Mn), with Bader's analysis of the density", "program": "our DFT code", "known_error": "In our tests on over 100 crystals, our DFT code's and VASP's mean charges of an element differed by 0.01 e in the median, and by about 0.3 e at most, in perchlorates, where our DFT code's match a calculation with all the electrons."}, "notes": ["A Bader charge is not an oxidation state: in a salt it's usually smaller, and in an alloy it also counts how the atoms share the space.", "Our own script averages the atoms' charges, and gives any maximum of the density on a bond between two like atoms of a non-metal or metalloid to those atoms.", "The remaining notes are on the crystal's structure and ground state.", "In our tests on oxides of divalent Mn or Ni, the gap in r²SCAN with a U was mostly too narrow, by up to 1.8 eV.", "r²SCAN+U can choose the wrong magnetic order, or give one to a crystal that really has none."], "structure": {"cell": {"a": 5.955, "b": 12.579, "c": 8.212}, "sites": [["Cs", "4a", 0, 0.0776, 0], ["Cs", "4a", 0, 0.4099, 0.1446], ["Mn", "4a", 0, 0.2057, 0.4197], ["Si", "4a", 0, 0.3064, 0.7076], ["O", "4a", 0, 0.1771, 0.6716], ["O", "4a", 0, 0.3577, 0.522], ["O", "8b", 0.2229, 0.3455, 0.8067]], "relaxed_in": "r²SCAN+U (U = 1.7 eV on Mn)", "starting_structure": "a calculated one from the Open Quantum Materials Database"}, "values": {"mean_charges_e": {"Cs": 0.85, "Mn": 1.45, "Si": 3.29, "O": -1.61}, "mean_basin_volumes_Å3": {"Cs": 34.2, "Mn": 12.4, "Si": 2.9, "O": 17.6}}, "ground_state": {"method": "r²SCAN+U", "program": "our DFT code", "energy_above_hull_meV_per_atom": 0, "magnetic_order": "antiferromagnetic"}, "run_times": {"this_property": ["Our DFT code, r²SCAN+U single point with Bader charges (16 atoms, 160 k-points, spin-polarised): 1.8 min on 16 vCPUs (Intel Xeon)."]}}